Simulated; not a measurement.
{"title": "On α-PdCl₂(110), one Pd atom takes 1 CO", "sort": "ligand addition", "process": "A model of a step in thermal atomic layer etching. Materials and reagents are varied systematically, so this pair needn't be a known or workable etch.", "surface": "α-PdCl₂(110). The reacting atom is one of the top Pd atoms, chosen for its low coordination. It starts with 4 Cl as neighbours, of which no Cl is terminal.", "notation": "Each energy is that of its equation's right side less the left, so it's negative where energy is released. What isn't in square brackets is a gas.", "series": [{"series": "On chlorides, heavier halides and chlorinated surfaces, a metal atom takes 1 CO", "what_changes": "the surface", "here": "α-PdCl₂(110)"}, {"series": "On α-PdCl₂(110), one Pd atom takes 1 of a neutral base", "what_changes": "the ligand", "here": "CO"}, {"series": "On α-PdCl₂(110), one Pd atom takes one CO after another", "what_changes": "their number", "here": 1}], "method": {"slab": "The slab was cut from the crystal, at r²SCAN+rVV10's lattice, as a stoichiometric and nonpolar one whose ending the learned potential PET-MAD chose. Both its sides were relaxed in r²SCAN+rVV10 before its lowest atoms were held. For this record DFT relaxed all but the 20 held atoms of the slab's 72 (Pd₂₄Cl₄₈), in a periodic cell of 13.30 by 13.30 Å at 61° (1.55 nm²) that is 30 Å high.", "dft": "Plane-wave PAW DFT in our DFT code, with a cutoff of 570 eV (around which the plane waves fade out), a 2×2 mesh of k-points shifted from Γ by 0.5 and 0.5 of a step, Gaussian smearing of 0.02 eV and a dipole correction. Each gas is one molecule in a box, at the same cutoff. Structures were converged on r²SCAN+rVV10's own forces, to 0.03 eV/Å unless a doubt says otherwise, by our optimiser, in which a learned potential only chooses the next point. Each energy is then a single point with a search for lower electronic states, magnetic ones included. The values in HSE06-D3(BJ), rev-vdW-DF2 and RPBE are such single points on r²SCAN+rVV10's structures, and not those methods' own minima or saddles. RPBE has no dispersion term, so can put a state that dispersion binds, as it does a large adsorbed molecule, far too high.", "search": "Each changed surface was searched with the potential PET-MAD-S 1.6, learned from r²SCAN without spin, with D3(BJ) added, in 144 to 624 relaxations from random starts, short hot dynamics, ligands placed anew and hops of anions. Only forms in which every ligand is whole and bonded to the reacting atom, and no other metal atom has moved by over 1.6 Å, were counted. Those counts include a deeper search, from new starts and with more moves of anions, for the surface without its Pd atom and 2 Cl. The vacancy was also searched without the limit on moves. Molecules' shapes and spins were searched with the learned potential OrbMol-v2. DFT relaxed the lowest one or few of each, and its own lowest is given. A lower form may exist.", "crystal": "The bulk crystal is PdCl₂ in the space group Pnnm, relaxed in r²SCAN+rVV10, with a 6×2×6 mesh of k-points."}, "known_errors": ["This sort of step hasn't been checked against measurements on surfaces.", "A search with twice the effort and another seed led DFT to a form of one of the changed surfaces over 0.1 eV lower in 11 of 46 repeated cases (by up to 1.33 eV). Those repeats were made without any deeper search. On halides, slabs with 1.5 to 2.1 times the atoms changed 12 cases' energies by 0.076 eV on average (2.1% of their mean size), and by at most 0.22. VASP, on the same structures and where it found the same total moments, changed 26 cases' energies by 0.035 eV on average (1.3% of their mean size), and by at most 0.18. A finer k-mesh changed 24 cases' energies by 0.007 eV on average (0.2% of their mean size), and by at most 0.08.", "With two or more ligands on the atom, one search alone can miss a far lower form. ", "Molecules and crystals passed our check of the changes between like cases, against measured or tabulated enthalpies, which include the vibrations that these energies lack. r²SCAN+rVV10's mean errors, with their shares of the enthalpies' mean size, were 0.17 eV (5%) for 19 sublimations of halides, 0.10 eV (9%) for 13 gaseous dimers and adducts, 0.31 eV (33%) for 9 gas reactions that each exchange two to four F for Cl (half of it from InF₃ alone) and 0.33 eV (35%) for 4 reactions that form gaseous acetylacetonates. In the first two groups its values mostly lie above the enthalpies. On r²SCAN+rVV10's structures the four shares were 4, 8, 50 and 52% in HSE06-D3(BJ); 11, 10, 39 and 46% in rev-vdW-DF2; 43, 42, 41 and 53% in RPBE; 4, 5, 35 and 24% in ωB97M-V.", "Energies are electronic ones, extrapolated to no smearing, with no zero-point, thermal or entropy terms and no spin–orbit coupling. They hold for this slab and coverage, and the slab's size wasn't varied for this case.", "These are differences between minima. No barrier was calculated, nor any decomposition of the ligands, and each gas is the one written molecule, though some would condense or form larger ones."], "values": [{"quantity": "energy to take up the last ligand", "definition": "[the starting surface] + CO → [the surface with 1 CO on its Pd atom]", "eV": {"r²SCAN+rVV10": -0.23, "HSE06-D3(BJ)": -0.03, "rev-vdW-DF2": -0.29, "RPBE": -0.24}, "agreement": "The 3 methods with dispersion agree on the sign, and span 0.26 eV, or 113% of r²SCAN+rVV10's value. RPBE, without dispersion, has the same sign as r²SCAN+rVV10."}, {"quantity": "energy for the atom to leave with its ligands", "definition": "[the surface with 1 CO on its Pd atom] → [the surface without its Pd atom and 2 Cl] + PdCl₂(CO)", "eV": {"r²SCAN+rVV10": 3.63, "HSE06-D3(BJ)": 3.91, "rev-vdW-DF2": 3.1, "RPBE": 1.05}, "agreement": "The 3 methods with dispersion agree on the sign, and span 0.81 eV, or 22% of r²SCAN+rVV10's value. RPBE, without dispersion, has the same sign as r²SCAN+rVV10."}, {"quantity": "energy for the atom to leave as its plain halide", "definition": "[the starting surface] → [the surface without its Pd atom and 2 Cl] + PdCl₂", "eV": {"r²SCAN+rVV10": 5.25, "HSE06-D3(BJ)": 5.58, "rev-vdW-DF2": 4.62, "RPBE": 2.37}, "agreement": "The 3 methods with dispersion agree on the sign, and span 0.96 eV, or 18% of r²SCAN+rVV10's value. RPBE, without dispersion, has the same sign as r²SCAN+rVV10."}, {"quantity": "energy of the whole removal from this site", "definition": "[the starting surface] + CO → [the surface without its Pd atom and 2 Cl] + PdCl₂(CO)", "eV": {"r²SCAN+rVV10": 3.4, "HSE06-D3(BJ)": 3.89, "rev-vdW-DF2": 2.81, "RPBE": 0.81}, "agreement": "The 3 methods with dispersion agree on the sign, and span 1.08 eV, or 32% of r²SCAN+rVV10's value. RPBE, without dispersion, has the same sign as r²SCAN+rVV10."}, {"quantity": "energy of the vacancy's healing", "definition": "[the surface without its Pd atom and 2 Cl] → [the surface without its Pd atom and 2 Cl, with its other metal atoms free to change sites]", "eV": {"r²SCAN+rVV10": -1.26, "HSE06-D3(BJ)": -1.17, "rev-vdW-DF2": -1.23, "RPBE": -1.37}, "agreement": "The 3 methods with dispersion agree on the sign, and span 0.09 eV, or 7% of r²SCAN+rVV10's value. RPBE, without dispersion, has the same sign as r²SCAN+rVV10."}, {"quantity": "energy of the whole removal from the bulk crystal", "definition": "[one Pd atom's share of the bulk crystal] + CO → PdCl₂(CO)", "eV": {"r²SCAN+rVV10": 1.11, "HSE06-D3(BJ)": 1.35, "rev-vdW-DF2": 0.88, "RPBE": -0.09}, "agreement": "The 3 methods with dispersion agree on the sign, and span 0.47 eV, or 42% of r²SCAN+rVV10's value. RPBE, without dispersion, has the opposite sign to r²SCAN+rVV10."}], "notes": ["For PdCl₂, a form whose total moment is 2 μB smaller lies only 0.21 eV higher in r²SCAN+rVV10. The other methods didn't calculate it.", "The energies of leaving and removal are to the vacancy at the atom's own site. Adding the energy of healing gives them once its neighbours have moved."], "states": {"about": "All of these are r²SCAN+rVV10's, unless a key names another method. An atom's number is its place in the cell, and a bonded neighbour is any atom within about 1.3 times the sum of the covalent radii. Atoms' moments are Hirshfeld's. A slab's gap and edges are those of the whole thin slab at its k-points, surface states and underside included, so they aren't the material's own. Those points omit Γ, so they can overstate even the slab's gap, and serve only to compare states. Where a molecule has no bound empty level, its LUMO is a state of its box. The dipole is the whole cell's, and is positive where its positive end is on top. Numbers differ from state to state. Positions are those of the reacting atom, its ligands and their bonded neighbours, or of the atoms around a vacancy, with the vacuum along +z.", "each": [{"state": "the starting surface", "formula": "Pd₂₄Cl₄₈", "bonded_neighbours_Å": {"Pd15": "Cl58 2.31, Cl59 2.31, Cl60 2.31, Cl69 2.31"}, "bonds_that_tie_it_to_the_surface_Å": {"Pd15": [2.31, 2.31, 2.31, 2.31]}, "bader_charges_e": {"Pd15": 0.69}, "gap_eV": {"r²SCAN+rVV10": 1.17, "HSE06-D3(BJ)": 2.55}, "band_edges_from_the_vacuum_eV": {"r²SCAN+rVV10": {"highest_filled": -6.67, "lowest_empty": -5.5}, "HSE06-D3(BJ)": {"highest_filled": -7.51, "lowest_empty": -4.96}}, "dipole_e_Å": 0.0, "positions_Å": "Pd15 13.48 4.01 14.07; Cl58 12.97 1.76 14.23; Cl59 11.26 4.66 14.22; Cl60 13.98 6.27 14.00; Cl69 15.70 3.36 14.00"}, {"state": "the surface with 1 CO on its Pd atom", "formula": "Pd₂₄COCl₄₈", "other_starts_relaxed_by_dft_lie_higher_by_eV": [0.0], "bonded_neighbours_Å": {"Pd15": "C73 1.87, Cl69 2.34, Cl58 2.34, Cl59 2.34"}, "bonds_that_tie_it_to_the_surface_Å": {"Pd15": [2.34, 2.34, 2.34]}, "ligands'_bonds_to_metal_atoms_Å": ["CO: C73–Pd15 1.87"], "rise_from_its_starting_place_Å": 0.93, "bader_charges_e": {"Pd15": 0.74, "C73": 1.22, "sum over the ligands": 0.08}, "gap_eV": {"r²SCAN+rVV10": 1.17, "HSE06-D3(BJ)": 2.53}, "band_edges_from_the_vacuum_eV": {"r²SCAN+rVV10": {"highest_filled": -6.43, "lowest_empty": -5.26}, "HSE06-D3(BJ)": {"highest_filled": -7.22, "lowest_empty": -4.7}}, "dipole_e_Å": 0.22, "positions_Å": "Pd15 13.57 3.82 15.00; Cl58 12.92 1.75 14.11; Cl59 11.40 4.69 14.88; Cl69 15.77 3.17 14.54; C73 14.18 5.28 16.00; O74 14.57 6.02 16.76"}, {"state": "CO", "formula": "CO", "bader_charges_e": {"C1": 1.21}}, {"state": "the surface without its Pd atom and 2 Cl", "formula": "Pd₂₃Cl₄₆", "other_starts_relaxed_by_dft_lie_higher_by_eV": [0.06, 0.14, 0.23, 0.41], "bonded_neighbours_Å": {"Cl57": "Pd16 2.24", "Cl66": "Pd21 2.24", "Pd16": "Cl57 2.24, Cl60 2.31, Cl59 2.38, Cl41 2.42", "Pd21": "Cl66 2.24, Cl65 2.31, Cl62 2.38, Cl40 2.42"}, "gap_eV": {"r²SCAN+rVV10": 0.56, "HSE06-D3(BJ)": 1.68}, "dipole_e_Å": -0.51, "positions_Å": "Pd16 12.09 7.14 13.87; Pd21 15.55 1.28 13.87; Cl57 14.22 6.67 14.40; Cl66 16.16 3.37 14.40"}, {"state": "PdCl₂(CO)", "formula": "PdCOCl₂", "other_starts_relaxed_by_dft_lie_higher_by_eV": [0.0], "bonded_neighbours_Å": {"Pd1": "C4 1.79, Cl3 2.24, Cl2 2.24"}, "bader_charges_e": {"Pd1": 0.72, "Cl2": -0.43, "Cl3": -0.43, "C4": 1.27}, "homo_lumo_gap_eV": {"r²SCAN+rVV10": 1.65, "HSE06-D3(BJ)": 2.86}, "positions_Å": "Pd1 8.09 7.94 7.26; Cl2 7.37 6.15 6.12; Cl3 8.97 9.87 8.00; C4 7.43 7.41 8.85; O5 7.02 7.08 9.85"}, {"state": "PdCl₂", "formula": "PdCl₂", "other_starts_relaxed_by_dft_lie_higher_by_eV": [0.21], "bonded_neighbours_Å": {"Pd1": "Cl2 2.18, Cl3 2.18"}, "bader_charges_e": {"Pd1": 0.68, "Cl3": -0.34}, "moments_muB": {"molecule": 2.0, "Pd1": 1.11, "Cl2": 0.44, "Cl3": 0.44}}, {"state": "the surface without its Pd atom and 2 Cl, with its other metal atoms free to change sites", "formula": "Pd₂₃Cl₄₆", "other_starts_relaxed_by_dft_lie_higher_by_eV": [0.2], "bonded_neighbours_Å": {"Pd7": "Cl54 2.34, Cl42 2.34, Cl66 2.35, Cl57 2.35", "Cl66": "Pd21 2.31, Pd7 2.35", "Cl57": "Pd16 2.31, Pd7 2.35", "Pd21": "Cl66 2.31, Cl40 2.32, Cl62 2.32, Cl65 2.35", "Pd16": "Cl57 2.31, Cl41 2.32, Cl59 2.32, Cl60 2.35"}, "gap_eV": {"r²SCAN+rVV10": 1.15, "HSE06-D3(BJ)": 2.52}, "dipole_e_Å": -0.06}]}, "run_times": ["r²SCAN+rVV10 relaxation in our DFT code, with the learned potential PET-MAD choosing the steps, 10 runs (69 to 74 atoms): 73 to 296 s each on 16 vCPUs (AMD EPYC, Intel Xeon).", "r²SCAN+rVV10 single point in our DFT code, with a search for lower electronic states, 10 runs (69 to 74 atoms): 281 to 914 s each on 16 vCPUs (AMD EPYC, Intel Xeon).", "search for low forms with the learned potential PET-MAD and D3(BJ), 5 runs (69 to 74 atoms): 787 to 2,567 s each on 16 vCPUs (AMD EPYC, Intel Xeon).", "search for low forms with the learned potential PET-MAD and D3(BJ) (72 atoms): 935 s on 32 vCPUs (AMD EPYC).", "rev-vdW-DF2 single point in our DFT code, with a search for lower electronic states, 4 runs (69 to 74 atoms): 170 to 241 s each on 16 vCPUs (AMD EPYC).", "RPBE single point in our DFT code, with a search for lower electronic states, 4 runs (69 to 74 atoms): 154 to 372 s each on 16 vCPUs (AMD EPYC, Intel Xeon).", "HSE06-D3(BJ) single point in our DFT code, with a search for lower electronic states, 2 runs (69 to 72 atoms): 30 to 31 s each on one H200.", "HSE06-D3(BJ) single point in our DFT code, with a search for lower electronic states (74 atoms): 1,377 s on 16 vCPUs (AMD EPYC).", "search for a molecule's low forms with the learned potential OrbMol-v2, 3 runs (3 to 5 atoms): 7 to 20 s each on 8 vCPUs (AMD EPYC, Intel Xeon).", "r²SCAN+rVV10 relaxation of a molecule in our DFT code, with the learned potential OrbMol-v2 choosing the steps, 5 runs (2 to 5 atoms): 11 to 322 s each on 16 vCPUs (AMD EPYC).", "r²SCAN+rVV10 single point of a molecule in our DFT code, with a search for lower electronic states, 4 runs (2 to 5 atoms): 36 to 178 s each on 8 vCPUs (AMD EPYC, Intel Xeon).", "rev-vdW-DF2 single point of a molecule in our DFT code, with a search for lower electronic states, 3 runs (2 to 5 atoms): 18 to 79 s each on 8 vCPUs (AMD EPYC, Intel Xeon).", "RPBE single point of a molecule in our DFT code, with a search for lower electronic states, 3 runs (2 to 5 atoms): 11 to 41 s each on 8 vCPUs (AMD EPYC, Intel Xeon).", "HSE06-D3(BJ) single point of a molecule in our DFT code, with a search for lower electronic states (2 atoms): 18 s on 8 vCPUs (AMD EPYC).", "ωB97M-V single point of a molecule in our DFT code, with a search for lower electronic states (2 atoms): 92 s on 8 vCPUs (AMD EPYC).", "HSE06-D3(BJ) single point in our DFT code, with a search for lower electronic states (69 atoms): 82 s on one H100.", "r²SCAN+rVV10 single point of a molecule in our DFT code, with a search for lower electronic states (5 atoms): 46 s on 16 vCPUs (AMD EPYC).", "HSE06-D3(BJ) single point of a molecule in our DFT code, with a search for lower electronic states (5 atoms): 44 s on 16 vCPUs (AMD EPYC 9755).", "ωB97M-V single point of a molecule in our DFT code, with a search for lower electronic states (5 atoms): 67 s on 16 vCPUs (AMD EPYC).", "HSE06-D3(BJ) single point of a molecule in our DFT code, with a search for lower electronic states (3 atoms): 18 s on one H200.", "ωB97M-V single point of a molecule in our DFT code, with a search for lower electronic states (3 atoms): 37 s on one H200.", "r²SCAN+rVV10 single point of the bulk crystal in our DFT code, with a search for lower electronic states (6 atoms): 10 s on 16 vCPUs (AMD EPYC).", "rev-vdW-DF2 single point of the bulk crystal in our DFT code, with a search for lower electronic states (6 atoms): 7 s on 16 vCPUs (AMD EPYC).", "RPBE single point of the bulk crystal in our DFT code, with a search for lower electronic states (6 atoms): 5 s on 16 vCPUs (AMD EPYC).", "HSE06-D3(BJ) single point of the bulk crystal in our DFT code, with a search for lower electronic states (6 atoms): 12 s on one H200."]}